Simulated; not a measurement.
{"formula": "AgCu(SeO4)2", "space_group": "P-1", "property": "relaxed structure and formation energy", "method": {"name": "r²SCAN", "program": "dft", "known_error": "On oxides and halides in our tests, it missed measured formation enthalpies by 0.07 eV per atom and volumes by 1% on average. Its competing phases and elements may have used any of our builds. Put on one zero, their energies agreed within 0.13 meV per atom in nine of ten, but about one magnetic run in fifty ended in another state."}, "notes": ["A learned potential took the relaxation's first steps, and DFT finished it. No distortion of lower symmetry was looked for, except any that an order of spins or orbitals brings, so the crystal may be unstable against one.", "The hull is built from a list of measured and predicted phases of these elements, in the same method. Most of those were relaxed by a learned potential and then loosely by DFT, which in a few left the potential's cell as it was.", "In our tests the cohesive energies of 22 transition metals missed by 0.4 eV per atom on average, and a compound carries its elements' errors in proportion.", "A label such as O1 counts that element's sites, in the structure's order.", "Through its 6 O, Ag shares edges with 2 Cu, and corners with 6 Se. Through its 6 O, Cu shares edges with 2 Ag, and corners with 6 Se. Through its 4 O, Se shares corners with 3 Ag and 3 Cu.", "The formation energy is relative to fcc Ag, fcc Cu, trigonal Se and O₂ molecules.", "Our list of phases has no other structure of this formula, so none was compared.", "r²SCAN binds monovalent Cu in oxides too weakly against divalent Cu and the metal, by about 0.1 eV for each Cu atom in our test against measurement. So it makes Cu₂O unstable against CuO and Cu, though the real one is stable.", "Its gap is called direct or indirect in the zone of the magnetic cell, which is 4 times as large as the crystal's primitive cell and folds its bands.", "r²SCAN can choose the wrong magnetic order, or give one to a crystal that really has none."], "caution": "Some of these results are doubtful; see the notes after them.", "values": {"formation_energy_eV_per_atom": -0.583, "energy_above_hull_meV_per_atom": 12, "cohesive_energy_eV_per_atom": 3.46, "band_gap_eV": 0.41, "gap_is_direct": false, "least_direct_gap_eV": 0.45, "density_g_per_cm3": 4.75, "volume_Å3_per_atom": 13.31, "magnetic_order": "antiferromagnetic", "kind_of_order_is_decided_in_this_method": true, "net_moment_μB_per_formula_unit": 0.0, "dimensions_of_bonding": 3, "is_polar": false, "nearest_neighbours_Å": {"Se–O": 1.64, "Cu–O": 1.93, "Ag–O": 2.16}, "neighbours": {"Ag": "6 O (2 at 2.16, 2 at 2.17 and 2 at 2.72 Å) [AgO₆ octahedron, uneven bonds, angles 74 to 106°]", "Cu": "6 O (2 at 1.93, 2 at 1.97 and 2 at 2.38 Å) [CuO₆ octahedron, uneven bonds, angles 85 to 95°]", "Se": "4 O (2 at 1.64, 1 at 1.66 and 1 at 1.67 Å) [SeO₄ tetrahedron, angles 106 to 118°]", "O1": "1 Se at 1.67 Å, 1 Ag at 2.17 Å and 1 Cu at 2.38 Å", "O2": "1 Se at 1.64 Å and 1 Cu at 1.93 Å (Se–O–Cu 133°)", "O3": "1 Se at 1.64 Å and 1 Ag at 2.16 Å (Se–O–Ag 130°)", "O4": "1 Se at 1.66 Å, 1 Cu at 1.97 Å (Se–O–Cu 130°) and 1 Ag at 2.72 Å"}, "shortest_distances_of_other_pairs_Å": {"Ag–Cu": 3.54}, "lowest_mixture_of_other_formulas": [{"formula": "CuSeO4", "space_group": "Pnma", "share_of_atoms": 0.5, "formation_energy_eV_per_atom": -0.693, "structure_is_from": "the Materials Project"}, {"formula": "Ag2SeO4", "space_group": "Fddd", "share_of_atoms": 0.292, "formation_energy_eV_per_atom": -0.54, "structure_is_from": "the Materials Project"}, {"formula": "SeO2", "space_group": "P4_2/mbc", "share_of_atoms": 0.125, "formation_energy_eV_per_atom": -0.705, "structure_is_from": "the Materials Project"}, {"formula": "O2", "space_group": "C2/m", "share_of_atoms": 0.083, "formation_energy_eV_per_atom": -0.028, "structure_is_from": "the Materials Project"}], "energy_above_that_mixture_meV_per_atom": 12}, "structure": {"cell": {"a": 4.882, "b": 4.968, "c": 7.084, "alpha": 94.58, "beta": 93.3, "gamma": 110.44}, "sites": [["Ag", "1a", 0, 0, 0], ["Cu", "1b", 0, 0, 0.5], ["Se", "2i", 0.3517, 0.6461, 0.2689], ["O", "2i", 0.2145, 0.2861, 0.2556], ["O", "2i", 0.2388, 0.7664, 0.4607], ["O", "2i", 0.2675, 0.748, 0.0651], ["O", "2i", 0.2848, 0.252, 0.706]], "relaxed_in": "r²SCAN", "before_relaxation": {"source": "a calculated one, made by putting other elements into a structure from the Materials Project or the Crystallography Open Database and relaxing it with the learned potential PET-OMat", "space_group": "C2/m", "cell": {"a": 8.278, "b": 5.638, "c": 7.142, "beta": 91.28}, "sites": [["Ag", "2a", 0, 0, 0], ["Cu", "2c", 0, 0, 0.5], ["Se", "4i", 0.349, 0, 0.2751], ["O", "4i", 0.2341, 0, 0.4654], ["O", "4i", 0.2537, 0, 0.0657], ["O", "8j", 0.0319, 0.2537, 0.7187]]}}, "notes_on_the_results": {"notes": ["The crystal's relaxation began in space group C2/m with 12 atoms in the primitive cell, and didn't keep that symmetry.", "Against the structure on which the magnetic orders were first compared, the lowest one's relaxation strains the crystal by up to 7.3% and shifts atoms by up to 0.24 Å.", "Without a U, the gap in r²SCAN of a compound with moments on an open d shell can be several times too narrow."]}, "run_times": {"relaxation_and_ground_state": ["The learned potential PET-MAD, first guess at the structure, which DFT may not use (12 atoms): 17 s on 4 vCPUs (AMD EPYC).", "r²SCAN single point, 3 runs (12 atoms): from 10 s (128 k-points, light settings) to 17 s (60 k-points, spin-polarised) on 4 vCPUs (AMD EPYC), summing to 43 s.", "r²SCAN single point, 15 runs (spin-polarised): from 8 s (12 atoms, 192 k-points, light settings) to 3.0 min (48 atoms, 252 k-points) on 16 vCPUs (AMD EPYC), summing to 9.2 min.", "r²SCAN relaxation, 4 runs (spin-polarised): from 27 s (12 atoms, 240 k-points, 8 steps) to 7.1 min (48 atoms, 252 k-points, 5 steps) on 16 vCPUs (AMD EPYC), summing to 12 min.", "r²SCAN single point (12 atoms, 128 k-points, spin-polarised, light settings): 31 s on 4 vCPUs (AMD EPYC).", "r²SCAN single point with band energies, 3 runs (48 atoms, 252 k-points, spin-polarised): from 4.5 min (bands at 15 k-points) to 6.3 min (bands at 131 k-points) on 16 vCPUs (AMD EPYC), summing to 15 min.", "Together these used 9.9 vCPU-hours."]}}